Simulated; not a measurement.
{"formula": "Tl2VBr4", "space_group": "Pbam", "property": "refractive index and optical absorption", "method": {"name": "r²SCAN+U+rVV10 by independent particles, moved to HSE06's gap, without excitons, local fields, phonons or spin–orbit coupling", "program": "dft", "known_error": "We have no test on magnets, and in our tests on 54 other crystals with direct gaps over 1.2 eV, it missed the refractive index measured below the gap by 3% on average."}, "notes": ["In a magnet one shift for all transitions is crude, and those within an ion's own shell, which colour many such crystals, are missing. If p, d or f levels of Tl form a band edge, spin–orbit coupling mixes them, which can brighten a weak or forbidden transition, though not one that parity forbids, and can shrink the spread between polarisations.", "HSE06 can hold up moments and open a false gap in a compound that is really a metal, as many with one d electron or a mixed valence are.", "The onsets share the error of HSE06's gap. In our tests on 44 magnetic insulators of 3d metals, HSE06 missed the measured gap, mostly an edge of absorption, by 0.7 eV on average, and was usually too wide.", "Coordinates of k are in the reciprocal axes of the conventional cell.", "The remaining notes are on the crystal's structure and ground state.", "In our tests on five chlorides and bromides, the gap in r²SCAN with a U was up to 1.5 eV too narrow.", "With spin–orbit coupling a gap in r²SCAN+U+rVV10 is usually too narrow, so it needn't be nearer the real one than the gap without.", "r²SCAN+U+rVV10 can choose the wrong magnetic order, or give one to a crystal that really has none."], "caution": "Some of these results are doubtful; see the notes after them.", "structure": {"cell": {"a": 8.65, "b": 12.163, "c": 4.02}, "sites": [["Tl", "4g", 0.0732, 0.3352, 0], ["V", "2b", 0, 0, 0.5], ["Br", "4g", 0.1823, 0.0699, 0], ["Br", "4h", 0.1391, 0.808, 0.5]], "relaxed_in": "r²SCAN+U+rVV10 (U = 1 eV on V)", "starting_structure": "a calculated one from the Alexandria database"}, "values": {"refractive_index_at_long_wavelengths": 2.15, "electronic_permittivity": 4.61, "refractive_index_at_589_nm": 2.25, "refractive_index_at_589_nm_by_polarisation": {"along a": 2.29, "along b": 2.22, "along c": 2.23}, "birefringence_at_long_wavelengths": 0.061, "birefringence_at_589_nm": 0.064, "abbe_number": null, "onset_of_direct_absorption_at_1_per_μm_eV": 2.89, "onset_above_band_gap_eV": 0.93, "onset_of_direct_absorption_at_10_per_μm_eV": 4.25, "direct_absorption_at_589_nm_per_μm": 0, "efficiency_of_an_ideal_solar_cell_0.5_μm_thick_by_direct_absorption_percent": 5.8}, "ground_state": {"method": "r²SCAN+U+rVV10", "program": "dft", "energy_above_hull_meV_per_atom": 28, "magnetic_order": "ferromagnetic", "kind_of_order_is_decided_in_this_method": false}, "notes_on_the_results": {"notes": ["Every transition is moved up by 0.65 eV, which makes the least direct gap 2.11 eV, as in HSE06. The band gap in HSE06 is 1.96 eV, and without phonons nothing is absorbed between the two.", "The transition across r²SCAN+U+rVV10's least direct gap, at the zone-boundary point k = (0, 0, 0.5), is forbidden or nearly so: its Kane energy 2|p|²/m is under 0.01 eV. The first transition at that point whose mean Kane energy is 1 eV or more lies 1.35 eV higher.", "Direct absorption that is under 1 per μm, but can still matter in a thick piece, begins at the least direct gap of 2.11 eV.", "Some polarisation reaches 1 per μm at 2.82 eV, and at 2.92 eV all of them do, a spread of 0.10 eV. By axis, it is first reached at 2.82 eV along a, 2.91 eV along b and 2.92 eV along c.", "Up to 9 eV, the mean ε₂, smoothed by 0.1 eV, has peaks of 0.70 at 3.2 eV and 7.9 at 6.6 eV.", "The mean index rises by 0.0926 from 656 to 486 nm, for an Abbe number of 13.5, which doesn't count, since the crystal absorbs at or near those wavelengths.", "Sunlight (AM1.5G) offers 15.6 mA/cm² above the band gap of 1.96 eV, of which a film 500 nm thick on a mirror, with no reflection at its front, absorbs 3.9 by direct transitions. With only the radiative loss of a perfect absorber with that gap, a film's efficiency would be 5.8%.", "Spin–orbit coupling, which is left out, narrows the band gap by an estimated 0.15 eV, and may move the onsets by as much. The absorption at 589 nm could then be much stronger.", "The remaining notes are on the crystal's structure and ground state.", "The magnetic order is undecided, since the lowest states are too close to rank with confidence.", "The gap depends on the order: in r²SCAN+U+rVV10 and on the same k-points, another state, with opposed spins and no net moment, has a gap that is 0.14 eV wider."]}, "run_times": {"this_property": ["HSE06 single point with band energies (14 atoms, 20 k-points, bands at 7 k-points, spin-polarised): 21 s on 16 vCPUs (AMD EPYC).", "r²SCAN+U+rVV10 single point with independent-particle optics (14 atoms, 120 k-points, 60-point k-mesh for the optics, 155 bands, k·p interpolation between the k-points, spin-polarised): 26 s on 16 vCPUs (AMD EPYC).", "r²SCAN+U+rVV10 single point with independent-particle optics (14 atoms, 120 k-points, 1 k-point for the optics, 33 empty bands, spin-polarised): 24 s on 16 vCPUs (AMD EPYC).", "Together these used 19 vCPU-minutes."]}}